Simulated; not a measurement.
{"formula": "BaLu2O4", "space_group": "Cmcm", "property": "relaxed structure and formation energy", "method": {"name": "r²SCAN", "program": "dft", "known_error": "On oxides and halides in our tests, it missed measured formation enthalpies by 0.07 eV per atom and volumes by 1% on average. Its competing phases and elements may have used any of our builds. Put on one zero, their energies agreed within 0.13 meV per atom in nine of ten, but about one magnetic run in fifty ended in another state."}, "notes": ["A learned potential took the relaxation's first steps, and DFT finished it. No distortion of lower symmetry was looked for, except any that an order of spins or orbitals brings, so the crystal may be unstable against one.", "The hull is built from a list of measured and predicted phases of these elements, in the same method. Most of those were relaxed by a learned potential and then loosely by DFT, which in a few left the potential's cell as it was.", "A label such as O1 counts that element's sites, in the structure's order.", "The formation energy is relative to bcc Ba, hcp Lu (ferromagnetic in r²SCAN, unlike the real metal; the moments lower that metal by about 25 meV per Lu atom) and O₂ molecules.", "The relaxed crystal is itself among the listed phases, one from the Materials Project.", "The gap in r²SCAN is typically 20 to 30% too narrow, by our tests."], "structure": {"cell": {"a": 3.36, "b": 11.074, "c": 11.287}, "sites": [["Ba", "4c", 0, 0.1125, 0.25], ["Lu", "8f", 0, 0.3654, 0.0703], ["O", "4a", 0, 0, 0], ["O", "4c", 0, 0.4332, 0.25], ["O", "8f", 0, 0.2603, 0.601]], "relaxed_in": "r²SCAN", "before_relaxation": {"source": "a calculated one from the Materials Project", "space_group": "Cmcm", "cell": {"a": 3.382, "b": 11.132, "c": 11.317}, "sites": [["Ba", "4c", 0, 0.1103, 0.25], ["Lu", "8f", 0, 0.3643, 0.07], ["O", "4a", 0, 0, 0], ["O", "4c", 0, 0.4306, 0.25], ["O", "8f", 0, 0.2596, 0.6001]]}}, "values": {"formation_energy_eV_per_atom": -3.532, "energy_above_hull_meV_per_atom": 45, "cohesive_energy_eV_per_atom": 6.68, "band_gap_eV": 3.22, "gap_is_direct": false, "least_direct_gap_eV": 3.25, "density_g_per_cm3": 8.72, "volume_Å3_per_atom": 15.0, "magnetic_order": "none", "dimensions_of_bonding": 3, "is_polar": false, "nearest_neighbours_Å": {"Lu–O": 2.16, "Ba–O": 2.6}, "neighbours": {"Ba": "8 O (2 at 2.60, 4 at 2.76 and 2 at 3.08 Å) [1 more O at 3.55 Å]", "Lu": "6 O at 2.16 to 2.38 Å [LuO₆ octahedron, uneven bonds, angles 79 to 99°]", "O1": "4 Lu at 2.38 Å and 2 Ba at 3.08 Å", "O2": "2 Lu at 2.16 Å (139° apart) and 2 Ba at 2.60 Å", "O3": "3 Lu (2 at 2.21 and 1 at 2.26 Å) and 2 Ba at 2.76 Å"}, "shortest_distances_of_other_pairs_Å": {"Ba–Ba": 3.36, "Lu–Lu": 3.36, "Ba–Lu": 3.46}, "lowest_mixture_of_other_formulas": [{"formula": "Ba3Lu4O9", "space_group": "R3", "share_of_atoms": 0.762, "formation_energy_eV_per_atom": -3.486, "structure_is_from": "the Materials Project"}, {"formula": "Lu2O3", "space_group": "Ia-3", "share_of_atoms": 0.238, "formation_energy_eV_per_atom": -3.86, "structure_is_from": "the Materials Project"}], "energy_above_that_mixture_meV_per_atom": 44}, "notes_on_the_results": {"notes": ["Through its 8 O, Ba shares faces with 2 Ba, edges with 10 Lu, and corners with 2 Ba and 4 Lu. Through its 6 O, Lu shares edges with 5 Ba and 5 Lu, and corners with 2 Ba and 3 Lu (Lu–O–Lu 139 to 180°).", "The crystal lies 45 meV per atom above another structure of this formula, one from the Materials Project in space group Pnma. That structure has a formation energy of −3.576 eV per atom and 14.8 Å³ per atom, and is listed with 28 atoms in its primitive cell. On its own mesh of k-points, that structure's gap is 3.5 eV in r²SCAN. The Materials Project or the COD lists a sample in that space group.", "No moments survive from a start with parallel spins.", "The band gap is indirect, from Γ to the zone-boundary point k = (0, 1, 0). The least direct gap lies at the zone-boundary point k = (0, 1, 0). Here k is in the reciprocal axes of the conventional cell."]}, "run_times": {"relaxation_and_ground_state": ["The learned potential PET-MAD, first guess at the structure, which DFT may not use (14 atoms): 11 s on 4 vCPUs (Intel Xeon).", "r²SCAN single point, 2 runs (14 atoms): 15 s (48 k-points, spin-polarised) and 28 s (192 k-points) on 4 vCPUs (Intel Xeon).", "r²SCAN relaxation (14 atoms, 48 k-points, 7 steps): 20 s on 4 vCPUs (Intel Xeon 6975P-C).", "r²SCAN single point with band energies, 2 runs (14 atoms, 48 k-points): 9 s (bands at 23 k-points) and 14 s (bands at 70 k-points) on 4 vCPUs (AMD EPYC).", "Together these used 6.5 vCPU-minutes."]}}